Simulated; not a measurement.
{"formula": "RbFeInCl6", "space_group": "C2", "property": "magnetic ordering temperature, exchange couplings and magnons", "method": {"name": "r²SCAN+U+rVV10 (U = 2.5 eV on Fe) fit to collinear orders' energies, with a classical Monte Carlo", "program": "The DFT code and UppASD 6.0.2", "known_error": "On oxides and fluorides with a U it was mostly too low, and came within a quarter of the measured ordering temperature for 7 of 9 in our first test but only 1 of 11 in a second, where it gave 0.1 to 2 times the measured one, and it was far too high for a ferromagnetic iodide."}, "notes": ["These values belong to the calculated collinear order, which may well not be the real one, and another order would have others.", "The couplings are from the energies of collinear orders, with the relaxed crystal held. 12 runs were made, in cells of up to 36 atoms. The k-meshes have 12 to 24 points.", "The model leaves out anisotropy, which can hold a collinear order against a small gain.", "The Curie–Weiss temperature is much rougher than an ordering temperature, and can have the wrong sign where couplings compete.", "A coupling's neighbours are the number of such pairs that an atom of its first site has, on average.", "With the same couplings, quantum spins S would have mean-field and Curie–Weiss temperatures (S + 1)/S times as large as these classical ones.", "With a U the couplings and magnons may still be too strong. Classical spins order too low, which can hide that in the temperature.", "The remaining notes are on the crystal's structure and ground state.", "The crystal's structure is within 0.1 Å of space group P312.", "In our tests on five chlorides and bromides, the gap in r²SCAN with a U was up to 1.5 eV too narrow.", "r²SCAN+U+rVV10 can choose the wrong magnetic order, or give one to a crystal that really has none.", "With a U, an order of the d orbitals can distort a crystal far more than it really does."], "caution": "Some of these results are doubtful; see the notes after them.", "structure": {"cell": {"a": 6.506, "b": 11.233, "c": 7.2, "beta": 90.29}, "sites": [["Rb", "2a", 0, 0, 0], ["Fe", "2b", 0, 0.6678, 0.5], ["In", "2b", 0, 0.3319, 0.5], ["Cl", "4c", 0.1306, 0.5023, 0.6981], ["Cl", "4c", 0.1808, 0.8146, 0.6978], ["Cl", "4c", 0.1887, 0.185, 0.702]], "relaxed_in": "r²SCAN+U+rVV10 (U = 2.5 eV on Fe)", "starting_structure": "a calculated one from the Alexandria database"}, "values": {"curie_temperature_K": null, "mean_field_temperature_K": null, "curie_weiss_temperature_K": -1.0, "model_keeps_the_order": false, "magnon_bandwidth_meV": null, "mean_spins_with_what_they_induce_μB": {"Fe": 4.0}, "chief_couplings": [{"pair": "Fe–Fe", "distance_Å": 6.49, "neighbours": 4, "J_meV": -0.02}, {"pair": "Fe–Fe", "distance_Å": 6.51, "neighbours": 2, "J_meV": -0.08}, {"pair": "Fe–Fe", "distance_Å": 7.2, "neighbours": 2, "J_meV": -0.01}]}, "ground_state": {"method": "r²SCAN+U+rVV10", "program": "dft", "energy_above_hull_meV_per_atom": 15, "magnetic_order": "ferromagnetic", "kind_of_order_is_decided_in_this_method": false}, "notes_on_the_results": {"notes": ["They are fitted to E = −Σ J e·e over pairs of unit vectors, so a positive J favours parallel spins. There are 3 couplings, out to 7.2 Å, which take in those of longer bonds. The fit misses the energies by 0.01 meV per spin, where those energies span 0.23 meV per spin. One of the orders lies 0.22 meV per spin below the calculated order.", "All of one atom's couplings add up to: Fe −0.26 meV.", "Cooled in UppASD, the model ends in a spiral with a period of about 9.3 Å, 0.23 meV per spin below this order. In that state the Fe–Fe pairs at 6.49 Å that are parallel in this order have a mean cosine of −0.10, and the Fe–Fe pairs at 6.51 Å that are parallel in this order have a mean cosine of −0.98.", "In a classical Monte Carlo (UppASD) the cooled state orders at 0.26 K, against 0.72 K in mean field. Since that state isn't the collinear order that was calculated, neither of its temperatures is given as a value.", "The remaining notes are on the crystal's structure and ground state.", "The crystal's relaxation began in space group P312 with 9 atoms in the primitive cell, and didn't keep that symmetry.", "The magnetic order is undecided, since the lowest states are too close to rank with confidence.", "The gap depends on the order: in r²SCAN+U+rVV10 and on the same k-points, another state, with opposed spins and no net moment, has a gap that is 0.07 eV wider."]}, "run_times": {"this_property": ["r²SCAN+U+rVV10 single point, 8 runs (spin-polarised): from 9 s (18 atoms, 24 k-points) to 38 s (36 atoms, 12 k-points) on 16 vCPUs, summing to 2.7 min.", "r²SCAN+U+rVV10 single point, 4 runs (18 atoms, 16 k-points, spin-polarised): 20 to 36 s each on 4 vCPUs (Intel Xeon), summing to 1.8 min.", "UppASD, classical Heisenberg Monte Carlo temperature scan with the model's ground state (1 spin and 4 couplings per cell, supercells of some thousands of spins): 43 s on 16 vCPUs (AMD EPYC).", "Together these used 61 vCPU-minutes."]}}